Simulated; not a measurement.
{"formula": "Sr2Rh2ZnGa", "space_group": "Ibam", "property": "plasma frequency and Fermi velocity", "method": {"name": "r²SCAN", "program": "The DFT code and BoltzTraP2 26.3.1", "known_error": "In our tests on 28 metals, its plasma frequencies missed the measured ones by 13% in the median and were mostly too high, most of all in the magnets Fe and FeSn, at 1.7 and 2.6 times the measured."}, "notes": ["BoltzTraP2 interpolated the bands from 2293 irreducible k-points. The sums over the Fermi surface are at 300 K, without spin–orbit coupling. The plasma frequency is Drude's, unscreened. All electrons are taken to have one mean free path λ, which isn't calculated. Correlations that make electrons heavier are left out."], "structure": {"cell": {"a": 6.169, "b": 14.284, "c": 6.181}, "sites": [["Sr", "8j", 0.2478, 0.1669, 0], ["Rh", "8j", 0.2405, 0.4103, 0], ["Zn", "4a", 0, 0, 0.25], ["Ga", "4b", 0.5, 0, 0.25]], "relaxed_in": "r²SCAN", "starting_structure": "a calculated one from the Alexandria database"}, "values": {"plasma_frequency_eV": 3.56, "rms_fermi_velocity_1e5_m_per_s": 5.77, "resistivity_times_mean_free_path_1e-16_ohm_m2": 24.2, "lowest_plasma_frequency_eV": 1.96, "highest_plasma_frequency_eV": 4.14, "resistivity_times_mean_free_path_along_best_axis_1e-16_ohm_m2": 18.5, "resistivity_times_mean_free_path_along_worst_axis_1e-16_ohm_m2": 59.4}, "ground_state": {"method": "r²SCAN", "program": "dft", "energy_above_hull_meV_per_atom": 89, "magnetic_order": "none"}, "notes_on_the_results": {"notes": ["The plasma frequency is 4.14 eV along c, 4.12 along a and 1.96 along b, with a root mean square of 3.56. On their own k-mesh, these sums have 0.33 states per eV and atom at the Fermi level.", "The resistivity times λ is 18.5 × 10⁻¹⁶ Ω m² along c, 18.8 along a and 59.4 along b, with a harmonic mean of 24.2."]}, "run_times": {"this_property": ["r²SCAN single point with band energies, 10 runs (12 atoms, 200 k-points): from 12 s to 64 s (both of those: bands at 320 k-points) on 16 vCPUs, summing to 5.5 min.", "BoltzTraP2, band interpolation and Boltzmann transport, 5 runs (12 atoms, 7 bands): from 3 s (54 irreducible k-points) to 28 s (2,293 irreducible k-points) on 4 vCPUs (AMD EPYC), summing to 45 s.", "Together these used 92 vCPU-minutes."]}}